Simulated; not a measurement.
{"formula": "Ca2Au5Ga4", "space_group": "Fmmm", "property": "orbital make-up of the electronic states", "method": {"name": "r²SCAN, with Löwdin's projections of the states", "program": "our DFT code", "known_error": "In our tests on 61 crystals, our DFT code and VASP agreed within 0.05 eV on a centre and 1 point on a share nine times in ten, but another choice of orbitals often changes a share by 10 to 60% of itself, and typically moves a centre by 0.1 eV, or by 0.3 for an early metal's d and 0.7 for a metal's p."}, "notes": ["Our DFT code projects the states on free atoms' orbitals, made orthogonal by Löwdin's method, and our own script averages over energy, so counts and shares are approximate.", "A shell's centre is the mean energy of the middle 80% of its filled states, over all its element's atoms, and its marks are the means around their 10% and 90% points. Its count includes its share of the bonds, so a formally empty shell has one too.", "Energies are from the Fermi level, and states are counted down to −12 eV, or −17 for Ga 4s and Ga 4p. A shell may have gaps between its marks, so its centre is a mean and needn't be a level. Weight in a distant band can pull a mark far out, and the centre too.", "Densities of states are of both spins, and are converged to about 5%, except beside narrow peaks and in dips. Those at the Fermi level are averaged over about 0.1 eV, so beside a steep edge they take in its tail.", "The rest of the states lies in shells that aren't named, such as most elements' outer s, or in no orbital, as between the atoms. Most metals' empty p shells aren't projected on, so their neighbours' counts and shares take in part of that weight.", "The empty d shell of Ca is projected on for the shares, and not for the counts.", "The d shell of Ca is wide enough to take in part of the neighbours' states, so its weight at the Fermi level can be too high.", "These states are calculated without spin–orbit coupling, which would split Au 5d."], "values": {"filled_shells": {"Au 5d": {"electrons_per_atom": 9.6, "centre_eV": -5.16, "lower_mark_eV": -6.7, "upper_mark_eV": -3.6}, "Ga 4s": {"electrons_per_atom": 1.4, "centre_eV": -6.73, "lower_mark_eV": -9.6, "upper_mark_eV": -1.5}, "Ga 4p": {"electrons_per_atom": 2.6, "centre_eV": -3.48, "lower_mark_eV": -7.3, "upper_mark_eV": -0.5}}, "states_at_the_fermi_level_per_eV_per_atom": 0.34, "mean_states_per_eV_per_atom_in_ranges_from_the_fermi_level": {"−1.5 to 0 eV": 0.37, "−0.3 to 0 eV": 0.38, "0 to 0.3 eV": 0.34, "0 to 1.5 eV": 0.36}, "shares_at_the_fermi_level_percent": {"Ga 4p": 43, "Ca 3d": 20, "Au 5d": 12, "Ga 4s": 7, "the rest": 19}, "states_at_the_fermi_level_per_eV_per_atom_of_its_element": {"Ca 3d": 0.36, "Au 5d": 0.086, "Ga 4s": 0.065, "Ga 4p": 0.4}}, "structure": {"cell": {"a": 5.92, "b": 9.854, "c": 15.599}, "sites": [["Ca", "8i", 0, 0, 0.3613], ["Au", "4a", 0, 0, 0], ["Au", "8e", 0.25, 0.25, 0], ["Au", "8f", 0.25, 0.25, 0.25], ["Ga", "16m", 0, 0.1493, 0.1326]], "relaxed_in": "r²SCAN", "starting_structure": "a calculated one from the Alexandria database"}, "ground_state": {"method": "r²SCAN", "program": "our DFT code", "energy_above_hull_meV_per_atom": 106, "magnetic_order": "none"}, "notes_on_the_results": {"notes": ["Within 1.5 eV of the Fermi level the density of states, per eV and atom and averaged over about 0.1 eV, is highest (0.45) at +0.55 eV. Within 1.5 eV of the Fermi level it is lowest (0.30) at +1.25 eV."]}, "run_times": {"this_property": ["Our DFT code, r²SCAN single point with density of states, 2 runs (11 atoms, 8×8×8 k-mesh, 14×14×14 k-mesh for the density of states): 86 to 93 s each on 16 vCPUs (Intel Xeon).", "Of these, the runs added for the analysis of the shells (methods run: r²SCAN) used 25 vCPU-minutes.", "Of these, the runs added for the analysis of the Fermi level (methods run: r²SCAN) used 23 vCPU-minutes.", "A calculation may also rest on runs that weren't added for it."]}}